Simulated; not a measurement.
{"series": "Guests making the same hops into vacancies of amorphous NbN, in which only the guest changes", "guest": "V", "host": "amorphous NbN", "what": "One V atom on a site of Nb, hopping into a vacancy of that site's element beside it. A real glass needn't diffuse by vacancies, which can close up, above all when it's warm.", "method": "Plane-wave PAW DFT in our DFT code, in neutral cells at the host's own lattice, with a Gaussian smearing of 0.1 eV and no vibrational terms. r²SCAN relaxed the atoms to about 0.025 eV/Å, and ran climbing-image elastic bands to 0.06, at the one k-point (¼, ¼, ¼) and without the program's default test that a top has only one unstable direction. Its energies are single points with a search for lower electronic states, on a shifted 2×2×2 mesh, with a smooth cutoff centred on 510 eV, and are extrapolated to no smearing. PBEsol and RPBE have the same structures, scaled to the host's volume in that functional, with no relaxation or search of their own, so a very low barrier can come out negative. They start from r²SCAN's state, or for a foreign guest from V to Ni afresh, with a moment on it.", "search": "The learned potential PET-MAD-S 1.6 tried 24 random vacancies, each with up to three of its nearest like atoms. 23 stayed open at both ends of a hop with a barrier, and each took its easiest such hop. r²SCAN ran 12 of them for the host's own atom, and these are among those that it confirmed. So they aren't a fair sample of all its sites, and probably favour that atom over a guest. A guest starts from that atom's band. The potential also relaxed three bowed paths for it, and r²SCAN ran the lowest that went another way, if that was about as low. Other neighbours' hops, and the vacancy's way back round the guest, weren't tried.", "definitions": "The substitution energy is that of exchanging a host atom for the guest, with both elements as reservoirs. It and the binding count from any lower state to which the host relaxed once its atom was put back (host_settled_by_eV). A vacancy's formation energy is against its own element too. The binding is positive where the guest makes the vacancy cheaper to form. The barrier is the path's top over its start. The activation over the host's own atom is the guest's barrier, less that atom's on the same hop and less the binding. An element's reference is its crystal, relaxed in each functional: body-centred cubic V; body-centred cubic Nb. A rate is (kT/h) exp(−barrier/kT), with that prefactor assumed, for a guest that is already at the start. It ignores the hop back, and so is no rate of diffusion. Neighbours lie within 0.45 Å of the sum of the two covalent radii. Charges and volumes are Bader's, and are null where the program warned of unstable basins at or beside the guest, and for Be, whose charges proved erratic. Moments are Hirshfeld's, and in a host that is otherwise no magnet a small one on the cell alone may be an artefact. atoms_near lists those within 3.6 Å of the guest, by their x, y and z from it in Å. band is at the one k-point, and gives each image's distance of the guest from its start in Å, and its energy in eV. Of the other bands, an unfinished one was usually stopped as too high, so its top is no saddle, and one to no well ends under 0.05 eV below its top. band's_warnings are the program's own codes. estimated_change_at_a_relaxed_volume_eV comes from the pressures and the bulk modulus, and isn't included in any value.", "lab_check": "This sort of host hasn't been checked. In metallic glasses, changes between guests in the main method's mean activation over the host's own atom missed those in measured activation energies of diffusion by 105% of their size.", "known_errors": "Sites differ, and one guest's barriers in one host scatter by a median 60% of their mean. A missed path leaves a barrier too high. Twice as many bowed paths from another seed moved 48 barriers by a mean of 0.000 eV (0.0% of their mean size). Going from the one k-point to the mesh moved 1309 barriers of voids and vacancies by a mean of 0.05 eV (5% of their mean size), and a 3×3×3 mesh then moved 16 voids' barriers by a mean of 0.02 eV (1% of their mean size). VASP's r²SCAN, on the same structures, differed from 23 barriers by a mean of 0.005 eV (0.5% of their mean size). The test of a top's order left 13 voids' barriers unchanged, 12 of them in metallic glasses. Three more, in trial cells of nitrides, gave no comparison, as the repeat found a lower start. No larger cell was tried.", "the_host": {"cells": "3 periodic cells with no surface, chosen from four or five for a low energy and no strong Bragg peak, though so small a cell can be partly ordered or demixed. Learned potentials quenched them from the melt (NEP89, under 1 GPa, at about 100 K/ps; PET-MAD-S 1.6 at about 200 K/ps), with springs to keep hot anions from pairing. The learned PET-MAD-S 1.6 annealed each briefly and kept whichever of 500 or more local disturbances, swaps of unlike atoms among them, lowered it, and r²SCAN relaxed it to about zero stress. Such a glass can still settle further, and a deposited film can be more porous, less pure or crystalline.", "atoms_in_a_cell": {"N": 56, "Nb": 56}, "in_r²SCAN_without_spin": {"density_g_cm3": 7.47, "one_cell's_rough_bulk_modulus_GPa": 240, "states_at_the_Fermi_level_per_eV_and_atom": 0.36, "mean_Bader_charges_e": {"N": -1.64, "Nb": 1.64}}}, "over_the_hops": {"on_Nb_sites": {"substitution_energy_eV": {"count": 4, "mean": {"r²SCAN": 0.21, "PBEsol": 0.37, "RPBE": 0.26}, "r²SCAN's_range": [-0.05, 0.46], "r²SCAN's_standard_error": 0.13, "methods'_agreement_beyond_0.05_eV": {"on_each_member's_sign": {"agree": 2, "disagree": 0, "too_close_to_tell": 2}, "on_each_pair's_order": {"agree": 4, "disagree": 0, "too_close_to_tell": 2}}}, "binding_to_the_vacancy_eV": {"count": 4, "mean": {"r²SCAN": -0.11, "PBEsol": -0.13, "RPBE": -0.07}, "r²SCAN's_range": [-0.28, 0.06], "r²SCAN's_standard_error": 0.07, "methods'_agreement_beyond_0.05_eV": {"on_each_member's_sign": {"agree": 2, "disagree": 0, "too_close_to_tell": 2}, "on_each_pair's_order": {"agree": 4, "disagree": 0, "too_close_to_tell": 2}}}, "barrier_eV": {"count": 4, "mean": {"r²SCAN": 0.89, "PBEsol": 1.08, "RPBE": 1.02}, "r²SCAN's_range": [0.26, 1.58], "r²SCAN's_standard_error": 0.34, "methods'_agreement_beyond_0.05_eV": {"on_each_member's_sign": {"agree": 4, "disagree": 0}, "on_each_pair's_order": {"agree": 5, "disagree": 0, "too_close_to_tell": 1}}}, "activation_over_the_host's_own_atom_eV": {"count": 4, "mean": {"r²SCAN": -0.42, "PBEsol": -0.33, "RPBE": -0.36}, "r²SCAN's_range": [-0.97, 0.16], "r²SCAN's_standard_error": 0.23, "methods'_agreement_beyond_0.05_eV": {"on_each_member's_sign": {"agree": 4, "disagree": 0}, "on_each_pair's_order": {"agree": 5, "disagree": 1}}}}}, "hops": [{"hop": 1, "cell": 1, "between_sites_of": "Nb", "barrier_eV": {"r²SCAN": 1.58, "PBEsol": 1.93, "RPBE": 1.8}, "end_over_start_eV": {"r²SCAN": -0.05, "PBEsol": -0.04, "RPBE": 0.0}, "substitution_energy_eV": {"r²SCAN": 0.46, "PBEsol": 0.49, "RPBE": 0.44}, "binding_to_the_vacancy_eV": {"r²SCAN": 0.06, "PBEsol": -0.01, "RPBE": 0.05}, "activation_over_the_host's_own_atom_eV": {"r²SCAN": -0.48, "PBEsol": -0.16, "RPBE": -0.33}, "barrier_of_the_host's_own_atom_eV": {"r²SCAN": 2.01, "PBEsol": 2.09, "RPBE": 2.08}, "vacancy's_formation_energy_with_no_guest_eV": {"r²SCAN": 2.14, "PBEsol": 2.45, "RPBE": 1.7}, "log10_of_the_hop's_rate_per_s": {"100 °C": {"r²SCAN": -8.5, "PBEsol": -13.1, "RPBE": -11.4, "spread": 4.6}, "400 °C": {"r²SCAN": 1.3, "PBEsol": -1.3, "RPBE": -0.3, "spread": 2.6}}, "in_r²SCAN": {"with_no_vacancy": {"distance_from_the_site_Å": 0.0, "neighbours": {"N": {"count": 5, "shortest_Å": 2.11, "mean_Å": 2.16}, "Nb": {"count": 11, "shortest_Å": 2.81, "mean_Å": 3.1}}, "charge_e": 1.28, "volume_Å³": 9.8, "moment_μB": 1.0, "cell's_moment_μB": 0.8, "moment's_size_in_each_method_μB": {"r²SCAN": 1.0, "PBEsol": 0.0, "RPBE": 0.0}}, "at_the_start": {"neighbours": {"N": {"count": 4, "shortest_Å": 1.85, "mean_Å": 1.98}, "Nb": {"count": 9, "shortest_Å": 2.84, "mean_Å": 3.12}}, "charge_e": 1.49, "volume_Å³": 9.6, "moment_μB": 0.0, "atoms_near": "N 1.13 0.83 1.21; N -0.47 1.65 -0.99; N -0.80 -1.01 1.52; N 0.75 -1.71 -0.99; Nb -0.59 0.94 2.61; Nb -2.22 1.80 0.21; N -0.94 -0.32 -2.73; Nb -2.72 -0.99 0.56; Nb -0.22 -2.87 0.65; Nb 0.90 2.84 0.33; Nb -1.42 -2.13 -1.95; Nb 1.13 -0.87 -3.00; Nb 1.01 1.94 -2.60; N -3.27 0.44 -1.11; Nb 2.57 -2.41 -0.26; N -0.65 2.92 1.94"}, "at_the_top": {"neighbours": {"N": {"count": 4, "shortest_Å": 1.95, "mean_Å": 2.11}, "Nb": {"count": 7, "shortest_Å": 2.69, "mean_Å": 3.18}}, "charge_e": 1.53, "volume_Å³": 10.3, "moment_μB": 1.8, "cell's_moment_μB": 2.1, "moment's_size_in_each_method_μB": {"r²SCAN": 1.8, "PBEsol": 1.2, "RPBE": 1.5}, "atoms_near": "N 0.19 0.66 1.83; N -0.14 -2.05 -0.35; N -1.35 1.61 -0.38; N 1.54 0.13 -1.65; Nb -0.01 1.72 -2.07; N 1.55 2.32 -0.30; N -1.82 -0.54 -2.10; Nb -0.01 2.68 1.03; Nb 0.19 -1.17 -2.65; N -1.81 -1.29 2.23; Nb 1.62 -2.72 0.46; N 3.09 -1.30 0.29; Nb -1.48 0.58 3.12; Nb -2.32 -2.36 -1.29; Nb -1.23 -3.06 1.32"}, "moving_most_across_the_top": "the guest", "at_the_end": {"neighbours": {"N": {"count": 5, "shortest_Å": 1.99, "mean_Å": 2.04}, "Nb": {"count": 9, "shortest_Å": 2.94, "mean_Å": 3.08}}, "charge_e": 1.55, "volume_Å³": 9.3, "moment_μB": 1.2, "cell's_moment_μB": 1.3, "moment's_size_in_each_method_μB": {"r²SCAN": 1.2, "PBEsol": 0.0, "RPBE": 0.6}}, "jump_Å": 2.84, "neighbours_left_behind": 8, "other_atoms_that_moved_over_1_Å": [], "band": [[0.0, 0.0], [0.2, 0.32], [0.7, 1.22], [1.2, 1.73], [1.7, 1.55], [2.0, 1.26], [2.4, 0.87], [2.7, 0.37], [2.8, 0.13], [2.8, 0.16], [2.8, 0.12]], "moved_with_spin": true, "rise_in_the_cell's_pressure_from_start_to_top_GPa": -0.12, "estimated_change_at_a_relaxed_volume_eV": {"barrier": -0.01}}}, {"hop": 2, "cell": 1, "between_sites_of": "Nb", "barrier_eV": {"r²SCAN": 0.26, "PBEsol": 0.39, "RPBE": 0.45}, "end_over_start_eV": {"r²SCAN": -0.21, "PBEsol": -0.22, "RPBE": -0.15}, "substitution_energy_eV": {"r²SCAN": 0.0, "PBEsol": 0.08, "RPBE": 0.02}, "binding_to_the_vacancy_eV": {"r²SCAN": -0.11, "PBEsol": -0.21, "RPBE": -0.14}, "activation_over_the_host's_own_atom_eV": {"r²SCAN": -0.39, "PBEsol": -0.3, "RPBE": -0.32}, "barrier_of_the_host's_own_atom_eV": {"r²SCAN": 0.76, "PBEsol": 0.9, "RPBE": 0.91}, "vacancy's_formation_energy_with_no_guest_eV": {"r²SCAN": 1.62, "PBEsol": 2.1, "RPBE": 1.29}, "log10_of_the_hop's_rate_per_s": {"100 °C": {"r²SCAN": 9.4, "PBEsol": 7.6, "RPBE": 6.8, "spread": 2.6}, "400 °C": {"r²SCAN": 11.2, "PBEsol": 10.2, "RPBE": 9.7, "spread": 1.5}}, "in_r²SCAN": {"with_no_vacancy": {"distance_from_the_site_Å": 0.2, "neighbours": {"N": {"count": 5, "shortest_Å": 2.02, "mean_Å": 2.13}, "Nb": {"count": 10, "shortest_Å": 2.79, "mean_Å": 3.03}}, "charge_e": 1.3, "volume_Å³": 9.8, "moment_μB": 1.0, "cell's_moment_μB": 1.0, "moment's_size_in_each_method_μB": {"r²SCAN": 1.0, "PBEsol": 0.0, "RPBE": 0.0}}, "at_the_start": {"neighbours": {"N": {"count": 5, "shortest_Å": 1.96, "mean_Å": 2.14}, "Nb": {"count": 9, "shortest_Å": 2.82, "mean_Å": 3.05}}, "charge_e": 1.38, "volume_Å³": 9.9, "moment_μB": 1.1, "cell's_moment_μB": 0.8, "moment's_size_in_each_method_μB": {"r²SCAN": 1.1, "PBEsol": 0.0, "RPBE": 0.3}, "atoms_near": "N -1.13 -0.15 -1.59; N 0.64 1.87 -0.32; N -1.67 -0.31 1.14; N 2.09 0.09 0.96; N 1.63 -0.42 -1.68; Nb 0.38 1.53 -2.34; Nb 2.21 -1.79 -0.03; Nb 0.06 -1.93 -2.24; Nb -2.58 -1.47 -0.47; Nb -1.19 1.11 2.54; Nb 1.50 2.06 1.69; Nb 1.28 -0.83 2.66; N 0.72 -2.54 1.60; Nb 2.81 1.20 -0.71; N -1.52 2.67 1.11; Nb -1.36 -1.87 2.67"}, "at_the_top": {"neighbours": {"N": {"count": 5, "shortest_Å": 1.93, "mean_Å": 2.16}, "Nb": {"count": 10, "shortest_Å": 2.82, "mean_Å": 3.19}}, "charge_e": 1.47, "volume_Å³": 9.8, "moment_μB": 1.3, "cell's_moment_μB": 1.3, "moment's_size_in_each_method_μB": {"r²SCAN": 1.3, "PBEsol": 0.7, "RPBE": 1.0}, "atoms_near": "N -0.75 -0.49 -1.71; N -1.42 -0.78 1.14; N 1.14 1.54 -0.54; N -1.08 2.03 0.77; N 2.36 -0.32 0.73; Nb -0.85 0.84 2.55; Nb 0.77 1.11 -2.52; Nb -2.18 -1.87 -0.55; Nb 1.92 1.64 1.53; N 2.10 -0.82 -1.97; Nb 1.63 -1.21 2.47; Nb 2.54 -2.16 -0.27; Nb 0.45 -2.35 -2.36; Nb 3.21 0.77 -0.92; Nb -0.10 3.38 -0.67; N 0.99 -2.97 1.45; Nb -0.97 -2.27 2.58"}, "moving_most_across_the_top": "the guest", "at_the_end": {"neighbours": {"N": {"count": 6, "shortest_Å": 2.04, "mean_Å": 2.14}, "Nb": {"count": 9, "shortest_Å": 2.8, "mean_Å": 3.07}}, "charge_e": 1.63, "volume_Å³": 8.6, "moment_μB": 1.2, "cell's_moment_μB": 1.1, "moment's_size_in_each_method_μB": {"r²SCAN": 1.2, "PBEsol": 0.0, "RPBE": 0.6}}, "jump_Å": 2.67, "neighbours_left_behind": 9, "other_atoms_that_moved_over_1_Å": [], "band": [[0.0, 0.0], [0.2, 0.1], [0.6, 0.33], [1.1, -0.05], [1.4, -0.28], [1.5, -0.25], [1.9, 0.06], [2.2, 0.08], [2.6, -0.08], [2.7, -0.14]], "band's_warnings": ["neb_end_point"], "moved_with_spin": true, "rise_in_the_cell's_pressure_from_start_to_top_GPa": -0.61, "estimated_change_at_a_relaxed_volume_eV": {"barrier": -0.04}}}, {"hop": 3, "cell": 2, "between_sites_of": "Nb", "barrier_eV": {"r²SCAN": 1.36, "PBEsol": 1.56, "RPBE": 1.28}, "end_over_start_eV": {"r²SCAN": 0.99, "PBEsol": 1.44, "RPBE": 1.15}, "substitution_energy_eV": {"r²SCAN": 0.42, "PBEsol": 0.83, "RPBE": 0.6}, "binding_to_the_vacancy_eV": {"r²SCAN": -0.09, "PBEsol": -0.06, "RPBE": 0.0}, "activation_over_the_host's_own_atom_eV": {"r²SCAN": -0.97, "PBEsol": -0.95, "RPBE": -0.99}, "barrier_of_the_host's_own_atom_eV": {"r²SCAN": 2.43, "PBEsol": 2.58, "RPBE": 2.27}, "vacancy's_formation_energy_with_no_guest_eV": {"r²SCAN": 0.37, "PBEsol": 0.47, "RPBE": -0.12}, "log10_of_the_hop's_rate_per_s": {"100 °C": {"r²SCAN": -5.5, "PBEsol": -8.2, "RPBE": -4.4, "spread": 3.8}, "400 °C": {"r²SCAN": 3.0, "PBEsol": 1.4, "RPBE": 3.6, "spread": 2.2}}, "in_r²SCAN": {"with_no_vacancy": {"distance_from_the_site_Å": 0.3, "neighbours": {"N": {"count": 6, "shortest_Å": 2.1, "mean_Å": 2.23}, "Nb": {"count": 11, "shortest_Å": 2.78, "mean_Å": 3.23}}, "charge_e": 1.5, "volume_Å³": 9.4, "moment_μB": 1.9, "cell's_moment_μB": 2.0, "moment's_size_in_each_method_μB": {"r²SCAN": 1.9, "PBEsol": 1.1, "RPBE": 1.5}}, "at_the_start": {"neighbours": {"N": {"count": 5, "shortest_Å": 2.09, "mean_Å": 2.17}, "Nb": {"count": 10, "shortest_Å": 2.97, "mean_Å": 3.26}}, "charge_e": 1.53, "volume_Å³": 10.4, "moment_μB": 1.7, "cell's_moment_μB": 1.5, "moment's_size_in_each_method_μB": {"r²SCAN": 1.7, "PBEsol": 0.9, "RPBE": 1.3}, "atoms_near": "N 1.38 1.27 -0.90; N 0.70 -1.96 -0.22; N -1.77 -0.80 -0.81; N 1.32 0.23 1.84; N -1.47 1.21 1.27; N -1.15 -1.73 1.98; Nb -0.74 -2.40 -1.57; Nb 2.37 -1.57 1.23; Nb -2.99 0.82 -0.02; Nb 2.38 1.87 0.89; Nb 0.01 1.72 2.77; Nb 0.71 1.17 -2.96; Nb 3.05 -0.02 -1.22; Nb -2.02 0.28 -2.68; Nb 0.40 -1.13 3.27; Nb -2.79 -2.15 0.60"}, "at_the_top": {"neighbours": {"N": {"count": 3, "shortest_Å": 1.96, "mean_Å": 1.98}, "Nb": {"count": 6, "shortest_Å": 2.95, "mean_Å": 3.1}}, "charge_e": 1.5, "volume_Å³": 11.7, "moment_μB": 1.9, "cell's_moment_μB": 2.2, "moment's_size_in_each_method_μB": {"r²SCAN": 1.9, "PBEsol": 1.6, "RPBE": 1.8}, "atoms_near": "N -1.51 0.45 -1.17; N 1.85 -0.19 -0.65; N -1.17 -0.35 1.58; Nb -2.84 -0.80 0.15; N -1.57 -2.43 -0.61; Nb 1.15 -0.31 -2.75; Nb 2.80 0.33 1.20; N -1.32 2.62 0.97; N 1.52 1.78 2.05; Nb 0.43 0.16 3.09; Nb -1.57 -1.25 -2.39; N 0.95 1.85 -2.36; N 1.85 -1.29 2.23; Nb -2.62 2.01 -0.50"}, "moving_most_across_the_top": "the guest", "at_the_end": {"neighbours": {"N": {"count": 6, "shortest_Å": 2.09, "mean_Å": 2.23}, "Nb": {"count": 9, "shortest_Å": 3.0, "mean_Å": 3.21}}, "charge_e": 1.55, "volume_Å³": 9.9, "moment_μB": 2.0, "cell's_moment_μB": 2.0, "moment's_size_in_each_method_μB": {"r²SCAN": 2.0, "PBEsol": 1.5, "RPBE": 1.7}}, "jump_Å": 2.53, "neighbours_left_behind": 9, "other_atoms_that_moved_over_1_Å": [], "band": [[0.0, 0.0], [0.3, 0.41], [0.7, 0.63], [1.2, 0.74], [1.6, 1.26], [2.0, 1.16], [2.4, 0.93], [2.5, 0.89], [2.5, 0.88]], "moved_with_spin": true, "rise_in_the_cell's_pressure_from_start_to_top_GPa": 0.59, "estimated_change_at_a_relaxed_volume_eV": {"barrier": 0.01}}}, {"hop": 4, "cell": 3, "between_sites_of": "Nb", "barrier_eV": {"r²SCAN": 0.36, "PBEsol": 0.42, "RPBE": 0.53}, "end_over_start_eV": {"r²SCAN": -0.32, "PBEsol": -0.1, "RPBE": -0.09}, "substitution_energy_eV": {"r²SCAN": -0.05, "PBEsol": 0.06, "RPBE": -0.03}, "binding_to_the_vacancy_eV": {"r²SCAN": -0.28, "PBEsol": -0.25, "RPBE": -0.19}, "activation_over_the_host's_own_atom_eV": {"r²SCAN": 0.16, "PBEsol": 0.09, "RPBE": 0.21}, "barrier_of_the_host's_own_atom_eV": {"r²SCAN": 0.47, "PBEsol": 0.57, "RPBE": 0.51}, "vacancy's_formation_energy_with_no_guest_eV": {"r²SCAN": 1.53, "PBEsol": 1.88, "RPBE": 1.11}, "log10_of_the_hop's_rate_per_s": {"100 °C": {"r²SCAN": 8.0, "PBEsol": 7.2, "RPBE": 5.7, "spread": 2.3}, "400 °C": {"r²SCAN": 10.5, "PBEsol": 10.0, "RPBE": 9.1, "spread": 1.4}}, "in_r²SCAN": {"with_no_vacancy": {"distance_from_the_site_Å": 0.1, "neighbours": {"N": {"count": 5, "shortest_Å": 2.05, "mean_Å": 2.12}, "Nb": {"count": 8, "shortest_Å": 2.75, "mean_Å": 2.97}}, "charge_e": 1.35, "volume_Å³": 9.7, "moment_μB": 1.2, "cell's_moment_μB": 1.3, "moment's_size_in_each_method_μB": {"r²SCAN": 1.2, "PBEsol": 0.0, "RPBE": 0.5}}, "at_the_start": {"neighbours": {"N": {"count": 5, "shortest_Å": 1.92, "mean_Å": 2.08}, "Nb": {"count": 7, "shortest_Å": 2.75, "mean_Å": 3.0}}, "charge_e": 1.55, "volume_Å³": 9.2, "moment_μB": 0.9, "cell's_moment_μB": 0.7, "moment's_size_in_each_method_μB": {"r²SCAN": 0.9, "PBEsol": 0.0, "RPBE": 0.0}, "atoms_near": "N 0.82 0.08 -1.73; N -1.02 -1.42 1.11; N -1.70 1.15 -0.54; N 0.07 1.51 1.51; N 1.65 -1.07 0.86; Nb -2.63 -0.17 0.78; Nb 1.45 0.22 2.37; Nb -0.82 1.43 -2.37; Nb 0.08 -1.43 -2.69; Nb 0.62 -2.77 1.32; Nb -1.88 -2.44 -0.70; Nb -1.39 2.88 0.65; N 2.42 2.33 0.30"}, "at_the_top": {"neighbours": {"N": {"count": 5, "shortest_Å": 2.0, "mean_Å": 2.19}, "Nb": {"count": 7, "shortest_Å": 2.72, "mean_Å": 3.09}}, "charge_e": 1.45, "volume_Å³": 10.1, "moment_μB": 1.4, "cell's_moment_μB": 1.4, "moment's_size_in_each_method_μB": {"r²SCAN": 1.4, "PBEsol": 0.3, "RPBE": 0.9}, "atoms_near": "N 0.76 -0.24 -1.83; N -0.34 1.07 1.74; N -1.97 0.64 -0.41; N 1.26 -1.52 0.98; N 1.94 1.65 0.43; Nb -1.11 0.99 -2.28; Nb 1.07 -0.27 2.52; N -1.44 -2.00 1.23; Nb -1.77 2.40 0.77; Nb -2.92 -0.66 0.88; Nb -0.17 -1.83 -2.56; Nb 0.95 3.01 -0.74; Nb 0.22 -3.24 1.46"}, "moving_most_across_the_top": "the guest", "at_the_end": {"neighbours": {"N": {"count": 4, "shortest_Å": 1.91, "mean_Å": 2.05}, "Nb": {"count": 8, "shortest_Å": 2.77, "mean_Å": 3.18}}, "charge_e": 1.43, "volume_Å³": 10.3, "moment_μB": 1.2, "cell's_moment_μB": 1.3, "moment's_size_in_each_method_μB": {"r²SCAN": 1.2, "PBEsol": 0.1, "RPBE": 0.7}}, "jump_Å": 2.63, "neighbours_left_behind": 9, "other_atoms_that_moved_over_1_Å": [], "band": [[0.0, 0.0], [0.2, 0.13], [0.7, 0.31], [1.2, 0.26], [1.4, 0.07], [1.6, 0.08], [1.9, 0.11], [2.4, -0.22], [2.6, -0.36]], "moved_with_spin": true, "rise_in_the_cell's_pressure_from_start_to_top_GPa": -0.7, "estimated_change_at_a_relaxed_volume_eV": {"barrier": -0.01}}}], "run_times": ["r²SCAN relaxations and elastic bands in our DFT code, for a hop into a vacancy, 3 runs (111 atoms): 34 to 56 s each on one H200.", "searches for lower electronic states, and single points in r²SCAN, PBEsol and RPBE, in our DFT code, 7 runs (111 to 112 atoms): 28 to 86 s each on one H200.", "a search for paths on the learned potential PET-MAD-S 1.6, 4 runs (111 atoms): 494 to 689 s each on 4 vCPUs (AMD EPYC, Intel Xeon).", "r²SCAN relaxations and elastic bands in our DFT code, for a hop into a vacancy, 5 runs (111 atoms): 35 to 164 s each on one H100.", "searches for lower electronic states, and single points in r²SCAN, PBEsol and RPBE, in our DFT code, 8 runs (111 to 112 atoms): 24 to 71 s each on one H100.", "r²SCAN relaxations in our DFT code, of a guest on the host's site, 4 runs (112 atoms): 231 to 419 s each on 8 vCPUs (AMD EPYC 9755).", "r²SCAN relaxation of an element's crystal in our DFT code, 2 runs (1 atoms): 9 to 10 s each on 8 vCPUs (AMD EPYC).", "PBEsol relaxation of an element's crystal in our DFT code, 2 runs (1 atoms): 7 to 8 s each on 8 vCPUs (AMD EPYC).", "RPBE relaxation of an element's crystal in our DFT code, 2 runs (1 atoms): 6 to 8 s each on 8 vCPUs (AMD EPYC)."]}